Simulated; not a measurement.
{"film": "amorphous In–Ga–Zn oxide (In:Ga:Zn = 2:1:1)", "defect": "one added H", "method": "Plane-wave PAW DFT in VASP 6.6.1, with the potentials In_d, Ga_d_GW, Zn, O and H, at 450 eV, in a periodic amorphous cell of about 72 metal atoms, made self-consistent at the one k-point (¼, ¼, ¼). Each run begins with a rough one in PBEsol, which in a charged cell gives a BRMIX warning, as it starts from neutral atoms. Every run is a single point at a structure that r²SCAN relaxed in our DFT code, in a cell that a learned potential had quenched. A defect's structure is a minimum from a search about one site. It needn't be the lowest there, nor its charge the stable one. The cell has one defect for about 100 O, and a uniform background cancels any charge. Its O are matched to the perfect film's by the least movement, which also names any vacant site, and a distance from the defect is from the nearest of that site and its H. r²SCAN and LAK are meta-GGAs, and HSE06 is a screened hybrid. A quadrupole coupling, as NMR sees it, is C_Q = eQV_zz/h, where V_zz is the largest principal value in size of the electric field gradient at the nucleus, with the atoms at rest and no spin. η is that tensor's asymmetry, from 0 to 1, and near 1 the sign of C_Q means little. Q is 2.85783 for ²H, −25.58 for ¹⁷O, 772 for ¹¹⁵In, 107 for ⁷¹Ga and 122 for ⁶⁷Zn, in mb (Pyykkö, Mol. Phys. 116, 1328, 2018), the last good to 8%. The cores are frozen, so their polarisation is left out. The atoms described are any H, any hydroxyl's O, the nearest metal to any H on metal and, where electrons are trapped, the nearby metal or pair of metals whose spheres gain most s electrons in r²SCAN. Beside an H, those must also match the metals that hold the electrons in our DFT code. If that leaves no O or no metal, the most changed one is added, which is that within 4 Å whose 1s level the defect moves most, up or down. In, Ga and Zn count as bonded to O within 2.65, 2.35 and 2.5 Å, and to H within 2.45, 2.2 and 2.25, and H to O within 1.3.", "film's_making": "The film is modelled by 8 cubic, periodic and stoichiometric cells of 171 atoms, with no surface and no hydrogen of their own. A learned potential cooled each from a melt, at 10 K/ps from 1,900 to 700 K, at no pressure. r²SCAN relaxed the cells to zero pressure, though a cube keeps a shear stress of about 1 GPa, and aged them: it put a vacancy (neutral, and +2) or a proton at each O, or a hydride beside each metal atom, relaxed, undid that and relaxed again, and kept any form that was over 0.04 eV lower with no O–O or metal–metal bond. A wider search can still find lower ones. A sputtered or ALD film isn't made so, and its structure may differ.", "known_errors": "Against PySCF's r²SCAN with all electrons in 11 small molecules, the gradients at In, Ga and Zn were on average 10 to 12% too small with the usual potentials, and 2 to 4% with semicore ones, which free the next s and p shells. With either they were about 4% too small at O, and 3% too large at H. In four cells of amorphous InGaZnO₄, semicore potentials raised In's by 10%, Ga's by 9% and Zn's by 4%. No value here is corrected for that. In five defects' cells with the usual potentials, a cutoff of 600 eV or four k-points moved an element's in r²SCAN by under 1% on average. No larger cell was tried, and no second code has repeated a film.", "lab_check": "Against seven measured couplings of Zn, Ga and O in crystalline oxides and hydroxides, r²SCAN's median miss was 20%, which misses our bar of 15%, LAK's 20% and HSE06's 18%. r²SCAN's were 20 to 26% too small at three Ga, 43% at the one Zn, and up to 17% too large at three O. With semicore potentials, which we tried afterwards, its median miss was 18%. We found none at In or H, or in a film.", "series": "Quadrupole couplings: added H atoms in amorphous In–Ga–Zn oxide (In:Ga:Zn = 2:1:1)", "cell": {"name": "cell 4, site 79", "atoms_with_no_defect": "In36 Ga18 Zn18 O99", "side_Å": 13.0, "film's_density_g/cm³": 6.1}, "charge": "−1", "hydrogen_is": "a hydroxyl", "atoms_within_4_Å_of_the_defect_or_described_below,_by_their_numbers_in_this_cell,_xyz_in_Å": "H 171: 0.00 0.00 0.00; O 96: -0.54 0.81 -0.02; O 81: 0.77 -1.53 0.76; O 168: -1.10 -1.23 -1.79; In 12: -0.38 1.52 1.97; Zn 54: -2.41 -0.05 -0.85; Ga 42: 0.41 2.28 -1.12; In 22: 0.86 -2.08 -1.28; O 99: 0.74 0.93 -2.36; O 94: 2.89 -0.43 -0.47; In 31: -0.81 -2.09 1.99; O 157: 1.55 0.98 2.45; In 6: 2.61 -0.72 1.72; O 165: -1.23 -0.11 2.99; O 79: 0.08 3.19 0.66; Zn 62: -0.64 0.04 -3.39; O 100: 2.27 2.63 -0.76; O 82: -2.68 1.49 -2.08; Ga 46: 3.42 1.23 -1.08; O 134: 1.35 -1.72 -3.32; In 1: -4.29 0.52 0.89", "about_this_form": ["In r²SCAN this form's highest filled level lies over the conduction edge or within 0.3 eV of it, so in a larger cell the band may take its electrons.", "Its H is bonded as at charge +1, and metals nearby trap the two further electrons. Except in Ga-rich films with no In, such forms nearly always lie over their site's form at +1 in HSE06, even with the Fermi level at the conduction edge.", "The film doesn't go back once this defect is undone, so its changes include a lasting rearrangement."], "nuclei": [{"nucleus": "²H of atom 171", "is": "a hydroxyl's H", "neighbours_(and_how_many_O_each_metal_has)": "nearest O at 0.980 and 1.88 Å; its O has Ga at 2.06 Å (5 O), In at 2.12 Å (5 O), Zn at 2.21 Å (4 O)", "C_Q_MHz": {"r²SCAN": 0.25, "LAK": 0.249, "HSE06": 0.252}, "η": {"r²SCAN": 0.01, "LAK": 0.01, "HSE06": 0.01}}, {"nucleus": "¹⁷O of atom 96", "is": "a hydroxyl's O", "neighbours_(and_how_many_O_each_metal_has)": "Ga at 2.06 Å (5 O), In at 2.12 Å (5 O), Zn at 2.21 Å (4 O); H at 0.980 Å", "from_the_defect_Å": 0.98, "in_the_perfect_film": "Zn at 1.88 Å (4 O), In at 2.15 Å (5 O), In at 2.19 Å (5 O)", "moved_from_there_Å": 2.13, "in_the_perfect_film_in_r²SCAN": {"C_Q_MHz": 4.82, "η": 0.47}, "C_Q_MHz": {"r²SCAN": -5.0, "LAK": -5.38, "HSE06": -5.02}, "η": {"r²SCAN": 0.3, "LAK": 0.28, "HSE06": 0.32}}, {"nucleus": "¹¹⁵In of atom 1", "is": "a metal with a share of the trapped electrons", "neighbours": "O at 2.07, 2.11 and 2.20 Å; nearest metal Zn at 2.63 Å", "from_the_defect_Å": 4.41, "in_the_perfect_film": "O at 2.04, 2.06, 2.12, 2.15 and 2.33 Å; nearest metal Zn at 3.14 Å", "moved_from_there_Å": 0.61, "s_electrons_gained_in_r²SCAN": 0.17, "in_the_perfect_film_in_r²SCAN": {"C_Q_MHz": 200, "η": 0.77}, "C_Q_MHz": {"r²SCAN": 225, "LAK": -240, "HSE06": -250}, "η": {"r²SCAN": 0.99, "LAK": 0.92, "HSE06": 0.94}}], "other_atoms_within_4_Å": {"columns": "the atom (and its neighbours), its distance from the defect in Å, C_Q in MHz in the perfect film in r²SCAN, the same here in r²SCAN, LAK and HSE06, and η here in r²SCAN", "rows": ["O 81 (In3) 1.88 4.04 4.74 4.38 5.04 0.23", "O 168 (In2Zn2) 2.44 1.67 -1.42 -1.30 -1.62 0.97", "In 12 (5 O) 2.52 356 123 119 128 0.94", "Zn 54 (4 O) 2.55 -24.2 -11.0 -12.0 -12.4 0.70", "Ga 42 (5 O, was 4 O) 2.57 21.0 16.1 16.3 16.7 0.66", "In 22 (5 O, was 6 O) 2.59 -242 -161 -160 -169 0.37", "O 99 (GaZn2, was InGaZn2) 2.64 -4.23 4.92 4.62 5.09 0.83", "O 94 (InGa2, was In2Ga2) 2.95 2.72 3.04 2.85 3.17 0.65", "In 31 (5 O) 3.00 -128 -147 -145 -157 0.67", "O 157 (In2Zn, was In2Zn2) 3.06 1.29 4.28 3.97 4.52 0.44", "In 6 (6 O) 3.20 -188 -143 -142 -152 0.40", "O 165 (In3Zn) 3.24 -2.65 -2.99 -2.77 -3.18 0.84", "O 79 (In2GaZn, was In2Ga) 3.25 4.60 -1.68 -1.56 -1.79 0.33", "Zn 62 (4 O, was 5 O) 3.45 34.0 42.9 43.6 43.0 0.40", "O 100 (InGa2Zn) 3.55 -2.95 3.29 3.14 3.42 0.76", "O 82 (InZn3, was InZn4) 3.70 1.74 2.00 1.82 2.08 0.54", "Ga 46 (4 O) 3.79 5.9 7.8 7.7 8.1 0.43", "O 134 (In2GaZn) 3.98 -1.94 1.75 -1.66 -1.89 0.99"]}, "run_times": ["r²SCAN ground state, with core levels and field gradients, in VASP, 2 runs (171 to 172 atoms): 772 to 962 s each on 16 vCPUs (AMD EPYC).", "LAK ground state, with core levels and field gradients, in VASP (172 atoms): 745 s on 16 vCPUs (AMD EPYC).", "HSE06 ground state, with core levels and field gradients, in VASP (172 atoms): 2,978 s on 16 vCPUs (Intel Xeon)."]}